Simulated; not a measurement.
{"formula": "Rb2AsHCl6", "space_group": "Cm", "property": "electric field gradients and quadrupole couplings", "method": {"name": "r²SCAN+rVV10", "program": "dft", "known_error": "In our tests on 74 crystals, 83 quadrupole couplings of various elements lay typically 10% from the measured ones, and within 25% four times in five, though small ones can be far off."}, "notes": ["The gradients are for atoms at rest. Vzz is the tensor's principal value of largest size. A coupling is the size of eQVzz/h, for the isotope's tabulated quadrupole moment Q (Stone, IAEA, INDC(NDS)-0833, 2021). A site's number counts its element's sites in the structure's order.", "Our tests had no ²H.", "The remaining notes are on the crystal's structure and ground state.", "The gap of a halide in r²SCAN+rVV10 is typically 25 to 35% too narrow, by our tests."], "values": {"sites": {"Rb": {"Vzz_1e21_V_per_m2": -1.4, "asymmetry": 0.52, "isotope": "87Rb", "quadrupole_coupling_size_MHz": 4.53, "highest_NQR_line_MHz": 2.37}, "As": {"Vzz_1e21_V_per_m2": -6.45, "asymmetry": 0.2, "isotope": "75As", "quadrupole_coupling_size_MHz": 48.5, "highest_NQR_line_MHz": 24.4}, "H": {"Vzz_1e21_V_per_m2": 0.67, "asymmetry": 0.0, "isotope": "2H", "quadrupole_coupling_size_MHz": 0.046, "highest_NQR_line_MHz": 0.035}, "Cl1": {"Vzz_1e21_V_per_m2": 20.1, "asymmetry": 0.04, "Vzz_axis": "towards a neighbouring As", "isotope": "35Cl", "quadrupole_coupling_size_MHz": 39.6, "highest_NQR_line_MHz": 19.8}, "Cl2": {"Vzz_1e21_V_per_m2": 22.2, "asymmetry": 0.02, "Vzz_axis": "towards a neighbouring As", "isotope": "35Cl", "quadrupole_coupling_size_MHz": 43.9, "highest_NQR_line_MHz": 22.0}, "Cl3": {"Vzz_1e21_V_per_m2": 16.5, "asymmetry": 0.05, "Vzz_axis": "towards a neighbouring H", "isotope": "35Cl", "quadrupole_coupling_size_MHz": 32.6, "highest_NQR_line_MHz": 16.3}, "Cl4": {"Vzz_1e21_V_per_m2": 11.4, "asymmetry": 0.46, "Vzz_axis": "along c (towards a neighbouring H)", "isotope": "35Cl", "quadrupole_coupling_size_MHz": 22.6, "highest_NQR_line_MHz": 11.7}, "Cl5": {"Vzz_1e21_V_per_m2": 12.0, "asymmetry": 0.03, "Vzz_axis": "towards a neighbouring As", "isotope": "35Cl", "quadrupole_coupling_size_MHz": 23.7, "highest_NQR_line_MHz": 11.9}}}, "structure": {"cell": {"a": 9.89, "b": 10.893, "c": 6.765, "beta": 134.33}, "sites": [["Rb", "4b", 0, 0.2435, 0], ["As", "2a", 0.4833, 0, 0.4838], ["H", "2a", 0.7886, 0, 0.2461], ["Cl", "2a", 0.2273, 0, 0.016], ["Cl", "2a", 0.3143, 0, 0.5935], ["Cl", "2a", 0.7469, 0, 0.4216], ["Cl", "2a", 0.8233, 0, 0.0488], ["Cl", "4b", 0.4972, 0.2289, 0.4966]], "relaxed_in": "r²SCAN+rVV10", "starting_structure": "a calculated one from the Alexandria database"}, "ground_state": {"method": "r²SCAN+rVV10", "program": "dft", "energy_above_hull_meV_per_atom": 13, "magnetic_order": "none"}, "notes_on_the_results": {"notes": ["By Löwdin's projections, Cl1's p orbital along the axis of Vzz holds 1.53 electrons, and the two across it 1.93 each on average; Cl2's p orbital along the axis of Vzz holds 1.50 electrons, and the two across it 1.93 each on average; Cl3's p orbital along the axis of Vzz holds 1.58 electrons, and the two across it 1.95 each on average. These counts move charge from anions to cations, so they compare only between sites with like neighbours, and to about 0.03 electron. In our tests such counts followed large changes of a gradient, but not always those of about 10%."]}, "run_times": {"this_property": ["r²SCAN+rVV10 single point with electric field gradients (10 atoms, 150 k-points): 14 s on 16 vCPUs (Intel Xeon).", "r²SCAN+rVV10 single point (10 atoms, 150 k-points): 15 s on 16 vCPUs (Intel Xeon).", "Together these used 7.7 vCPU-minutes."]}}